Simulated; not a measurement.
{"formula": "CaCu2Sb2", "space_group": "P4/nmm", "property": "electric field gradients and quadrupole couplings", "method": {"name": "r²SCAN", "program": "dft", "known_error": "In our tests on 74 crystals, 83 quadrupole couplings of various elements lay typically 10% from the measured ones, and within 25% four times in five, though small ones can be far off."}, "notes": ["The gradients are for atoms at rest. Vzz is the tensor's principal value of largest size. A coupling is the size of eQVzz/h, for the isotope's tabulated quadrupole moment Q (Stone, IAEA, INDC(NDS)-0833, 2021). A site's number counts its element's sites in the structure's order.", "Spin–orbit coupling is left out, which can move the gradients at and beside Sb. In our tests it moved some heavy elements' by next to nothing, and Bi's in Bi₂Se₃ by over half."], "caution": "Some of these results are doubtful; see the notes after them.", "structure": {"origin_choice": 2, "cell": {"a": 4.448, "c": 10.877}, "sites": [["Ca", "2c", 0.25, 0.25, 0.2308], ["Cu", "2a", 0.75, 0.25, 0], ["Cu", "2c", 0.25, 0.25, 0.6366], ["Sb", "2b", 0.75, 0.25, 0.5], ["Sb", "2c", 0.25, 0.25, 0.8674]], "relaxed_in": "r²SCAN", "starting_structure": "a calculated one from the Open Quantum Materials Database"}, "values": {"sites": {"Ca": {"Vzz_1e21_V_per_m2": 0.96, "asymmetry": 0.0, "isotope": "43Ca", "quadrupole_coupling_size_MHz": 0.951, "highest_NQR_line_MHz": 0.204}, "Cu1": {"Vzz_1e21_V_per_m2": -0.45, "asymmetry": 0.0, "Vzz_axis": "along c", "isotope": "63Cu", "quadrupole_coupling_size_MHz": 2.37, "highest_NQR_line_MHz": 1.19}, "Cu2": {"Vzz_1e21_V_per_m2": -3.34, "asymmetry": 0.0, "Vzz_axis": "along c (towards a neighbouring Sb)", "isotope": "63Cu", "quadrupole_coupling_size_MHz": 17.8, "highest_NQR_line_MHz": 8.89}, "Sb1": {"Vzz_1e21_V_per_m2": -23.5, "asymmetry": 0.0, "isotope": "121Sb", "quadrupole_coupling_size_MHz": 309, "highest_NQR_line_MHz": 92.7}, "Sb2": {"Vzz_1e21_V_per_m2": -2.36, "asymmetry": 0.0, "isotope": "121Sb", "quadrupole_coupling_size_MHz": 31.0, "highest_NQR_line_MHz": 9.31}}}, "ground_state": {"method": "r²SCAN", "program": "dft", "energy_above_hull_meV_per_atom": 44, "magnetic_order": "none"}, "notes_on_the_results": {"notes": ["At Cu1, a coarser mesh of k-points changes the gradient by 7%.", "By Löwdin's projections, Cu1's d orbitals hold 9.80 electrons, and dxy + dx²−y² − (dxz + dyz)/2 − dz² is +0.02, with z along the axis of Vzz; Cu2's d orbitals hold 9.77 electrons, and dxy + dx²−y² − (dxz + dyz)/2 − dz² is 0.00, with z along the axis of Vzz. These counts move charge from anions to cations, so they compare only between sites with like neighbours, and to about 0.03 electron. A positive imbalance makes Vzz more positive, but uneven p orbitals, which aren't counted, often outweigh it.", "At Ca, Sb1 and Sb2, a coarser mesh of k-points may change the gradient by up to a quarter, or by 0.04 × 10²¹ V/m² where it is small.", "The remaining notes are on the crystal's structure and ground state.", "Learned potentials relaxed some other structures of this formula and put them higher, and DFT didn't calculate them, so one may still be lower."]}, "run_times": {"this_property": ["r²SCAN single point with electric field gradients (10 atoms, 1,960 k-points): 26 s on 16 vCPUs (AMD EPYC).", "r²SCAN single point with electric field gradients (10 atoms, 800 k-points): 43 s on 4 vCPUs (AMD EPYC).", "r²SCAN single point (10 atoms, 384 k-points): 38 s on 4 vCPUs (AMD EPYC).", "Together these used 12 vCPU-minutes."]}}